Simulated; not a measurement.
{"formula": "SrHfS3", "space_group": "Pnma", "property": "point defect", "of": {"defect": "interstitial H"}, "method": {"name": "DD-RSH-CAM supercell at one k-point, with the atoms held where r²SCAN left them after a search in PBEsol, and corrected for its size", "program": "VASP 6.6.1, with our DFT code for the band gap and the permittivities, and pydefect 0.10.1 for the correction", "known_error": "Hydrogen's levels were 0.13 eV from measured ones on average in eight semiconductors."}, "notes": ["Charges from +1 to −1 were calculated, in a supercell of 60 atoms whose images lie 9.8 Å apart. There, at one mean-value k-point, away from Γ, VASP relaxed twelve defect structures with PBEsol, and then, with r²SCAN, the best at each charge that the defect held. A relaxation stops, often at its first step in the second functional, once it is predicted to gain under 4 meV more in the first or 8 meV in the second, and that gain is counted. One that runs out of steps may have up to 50 meV left. The size correction (after Kumagai and Oba) uses a static permittivity of 36 to 40 by axis.", "Only its likeliest places were calculated, so a lower one may have been missed. Only the nearest neighbours are listed, so longer bonds may be left out.", "The remaining notes are on the crystal's structure and ground state.", "The gap in r²SCAN is typically 20 to 30% too narrow, by our tests.", "With spin–orbit coupling a gap in r²SCAN is usually too narrow, so it needn't be nearer the real one than the gap without."], "caution": "The crystal's structure or ground state is in some doubt; see the notes after the results.", "structure": {"cell": {"a": 7.088, "b": 9.746, "c": 6.741}, "sites": [["Sr", "4c", 0.0768, 0.25, 0.4768], ["Hf", "4a", 0, 0, 0], ["S", "4c", 0.4823, 0.25, 0.5941], ["S", "8d", 0.1981, 0.548, 0.694]], "relaxed_in": "r²SCAN", "starting_structure": "a calculated one from the Materials Project"}, "values": {"host_band_gap_eV": 2.59, "stable_charges": [1, -1], "transition_levels": [{"charges": "+1/-1", "above_valence_band_eV": 2.36, "below_conduction_band_eV": 0.22}]}, "ground_state": {"method": "r²SCAN", "program": "our DFT code", "energy_above_hull_meV_per_atom": 7, "magnetic_order": "none"}, "notes_on_the_results": {"notes": ["VASP then ran DD-RSH-CAM on two of the defect's structures and on the perfect cell, with the atoms held. Those are the states that were stable in r²SCAN or might become so, and the hybrid hasn't tested any other charge. The valence-band top is the perfect cell's highest level, moved by r²SCAN's step from its k-point to the true top, and the gap of 2.6 eV is DD-RSH-CAM's by our DFT code. These values leave out spin–orbit coupling, which narrows the ground state's gap by 0.11 eV. DD-RSH-CAM's share of exact exchange falls from 100% at short range to 14% at long range, which is the inverse of the crystal's electronic permittivity, and is half way between at 0.4 Å. Where a band edge is made of d levels whose shell isn't full, DD-RSH-CAM's gap can be far too wide: by 1 to 3 eV in the monoxides from MnO to NiO (Liu et al., 2020, J. Phys.: Condens. Matter 32, 015502). In our tests it is 0.7 eV too wide in TiO₂, whose shell is empty, and in LiCoO₂, whose cobalt has no moment, it is 6.5 eV where HSE06 gives 4.2.", "As the Fermi level rises through the gap, the defect's charge goes from +1 to −1. (+1/−1) lies 2.36 eV above the valence-band top and 0.22 eV below the conduction-band bottom. It takes more than one electron at once (negative U), and there the charge 0 lies 0.22 eV higher by a hydrogen-like estimate.", "Counting from the valence-band top, the study from r²SCAN's energies, in HSE06's gap of 2.3 eV, has (+1/−1) at 2.15 eV. That puts (+1/−1) 0.17 eV below HSE06's conduction-band bottom.", "At a charge of +1, it has 1 S at 1.35 Å. At a charge of −1, it has 1 Hf at 1.80 Å and 1 Sr at 2.23 Å.", "The remaining notes are on the crystal's structure and ground state.", "The crystal lies 7 meV per atom above another structure of this formula, one from OQMD in space group Pnma too but with its atoms arranged differently."]}, "run_times": {"this_property": ["Our DFT code, r²SCAN DFPT permittivity and Born charges with their ground state (20 atoms, 36 k-points, further k-points of its own for the field's response): 2.1 min on 16 vCPUs (AMD EPYC).", "Our DFT code, RPA@r²SCAN dielectric matrix at one q-point with its ground state (20 atoms, 2 k-points, 1,942 empty bands, 150 eV screening cutoff): 1.7 min on 16 vCPUs (Intel Xeon).", "Our DFT code, DD-RSH-CAM single point (20 atoms, 24 k-points): 2.7 min on 16 vCPUs (AMD EPYC).", "Our DFT code, DD-RSH-CAM's screened stand-in single point with band energies (20 atoms, 24 k-points, bands at 5 k-points): 4.5 min on 16 vCPUs (AMD EPYC).", "Our DFT code, r²SCAN single point (20 atoms, 24 k-points): 33 s on 4 vCPUs (AMD EPYC).", "Our DFT code, HSE06 single point with band energies (20 atoms, 24 k-points, bands at 5 k-points): 4.3 min on 16 vCPUs (AMD EPYC).", "Our DFT code, r²SCAN single point with band energies (20 atoms, 54 k-points, bands at 4 k-points): 37 s on 4 vCPUs (AMD EPYC).", "Our DFT code, r²SCAN DFPT Γ-point phonons, permittivity and Born charges with their ground state (20 atoms, 36 k-points, further k-points of its own for the field's response): 3.1 min on 16 vCPUs (AMD EPYC).", "pydefect, finite-size charge corrections, 14 runs: 2 to 3 s each on 4 vCPUs (AMD EPYC), summing to 30 s.", "Its runs, timed or not, include those on the perfect crystal, and the semilocal search for the defect's structures."]}}